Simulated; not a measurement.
{"formula": "Cr2CoC", "space_group": "Pnma", "property": "relaxed structure and formation energy", "method": {"name": "r²SCAN", "program": "dft", "known_error": "On magnetic metals in our tests, it missed measured formation enthalpies by 0.08 eV per atom and volumes by 2% on average. Its competing phases and elements may have used any of our builds. Put on one zero, their energies agreed within 0.13 meV per atom in nine of ten, but about one magnetic run in fifty ended in another state."}, "notes": ["A learned potential took the relaxation's first steps, and DFT finished it. No distortion of lower symmetry was looked for, except any that an order of spins or orbitals brings, so the crystal may be unstable against one.", "The hull is built from a list of measured and predicted phases of these elements, in the same method. Most of those were relaxed by a learned potential and then loosely by DFT, which in a few left the potential's cell as it was.", "In our tests the cohesive energies of 22 transition metals missed by 0.4 eV per atom on average, and a compound carries its elements' errors in proportion.", "The states at the Fermi level are averaged over about 0.1 eV.", "Our list of phases has no other structure of this formula, so none was compared.", "r²SCAN puts the magnetic metals Cr, Fe and Co too low in energy beside many of their compounds, so one that has been made can seem unstable, most of all where that element is among its competing phases. In our tests, the formation energies of CoSb, Co₂P, Zr₂Co, HfCo₂, FeGe, FeSi and Cr₃Si lay about 0.1 to 0.2 eV per atom above measured ones, but those of Pt's alloys with Cr or Fe (CrPt₃, FePt, FePt₃ and Fe₃Pt) lay about as far below.", "r²SCAN can give a metal moments that are too large, or that the real one lacks, and can choose the wrong order."], "values": {"formation_energy_eV_per_atom": 0.08, "energy_above_hull_meV_per_atom": 82, "cohesive_energy_eV_per_atom": 4.75, "band_gap_eV": 0.0, "states_at_fermi_level_per_eV_per_atom": 0.4, "unenhanced_sommerfeld_coefficient_mJ_per_K2_per_mol_of_atoms": 0.93, "density_g_per_cm3": 7.26, "volume_Å3_per_atom": 10.0, "magnetic_order": "antiferromagnetic", "kind_of_order_is_decided_in_this_method": true, "net_moment_μB_per_formula_unit": 0.0, "dimensions_of_bonding": 3, "is_polar": false, "nearest_neighbours_Å": {"Co–C": 1.88, "Cr–C": 2.1}, "neighbours": {"Cr": "3 C (1 at 2.10, 1 at 2.14 and 1 at 2.32 Å), 6 Cr at 2.46 to 2.68 Å and 5 Co at 2.53 to 2.76 Å", "Co": "2 C at 1.88 and 1.92 Å (144° apart), 10 Cr at 2.53 to 2.76 Å and 2 Co at 2.72 Å", "C": "2 Co at 1.88 and 1.92 Å and 6 Cr (2 at 2.10, 2 at 2.14 and 2 at 2.32 Å)"}, "lowest_mixture_of_other_formulas": [{"formula": "Cr3C2", "space_group": "Pnma", "share_of_atoms": 0.625, "formation_energy_eV_per_atom": -0.004, "structure_is_from": "the Materials Project"}, {"formula": "Co", "share_of_atoms": 0.25}, {"formula": "Cr", "share_of_atoms": 0.125}], "energy_above_that_mixture_meV_per_atom": 82}, "structure": {"cell": {"a": 5.188, "b": 6.698, "c": 4.606}, "sites": [["Cr", "8d", 0.1821, 0.0666, 0.1748], ["Co", "4c", 0.0405, 0.25, 0.6614], ["C", "4c", 0.3723, 0.25, 0.4772]], "relaxed_in": "r²SCAN", "before_relaxation": {"source": "a calculated one, made by putting other elements into a structure from the Materials Project or the Crystallography Open Database and relaxing it with the learned potential PET-OMat", "space_group": "Pnma", "cell": {"a": 5.115, "b": 6.563, "c": 4.5}, "sites": [["Cr", "8d", 0.1804, 0.0683, 0.1553], ["Co", "4c", 0.031, 0.25, 0.65], ["C", "4c", 0.3675, 0.25, 0.4631]]}}, "notes_on_the_results": {"notes": ["Through its 3 C, Cr shares edges with 2 Cr, and corners with 11 Cr (Cr–C–Cr 71 to 138°). That count leaves out Co.", "The formation energy is relative to antiferromagnetic bcc Cr, ferromagnetic fcc Co (lower in r²SCAN than its usual form) and graphite."]}, "run_times": {"relaxation_and_ground_state": ["The learned potential PET-OMat, first guess at the structure, which DFT may not use (16 atoms): 9 s on 4 vCPUs (AMD EPYC).", "r²SCAN single point, 2 runs (16 atoms, spin-polarised): 35 s (560 k-points) and 55 s (72 k-points) on 4 vCPUs (AMD EPYC).", "r²SCAN relaxation (16 atoms, 240 k-points, spin-polarised, 7 steps): 73 s on 4 vCPUs (Intel Xeon 6975P-C).", "r²SCAN single point, 2 runs (16 atoms): 11 s (320 k-points, light settings) and 32 s (72 k-points, spin-polarised) on 4 vCPUs.", "r²SCAN single point, 71 runs (16 atoms, spin-polarised): from 9 s (240 k-points, light settings) to 91 s (280 k-points, light settings) on 16 vCPUs, summing to 46 min.", "r²SCAN relaxation, 4 runs (16 atoms, 240 k-points, spin-polarised, 8 steps): 29 to 54 s each on 16 vCPUs, summing to 2.7 min.", "r²SCAN single point with band energies (16 atoms, 560 k-points, bands at 391 k-points, spin-polarised): 73 s on 16 vCPUs (Intel Xeon).", "Together these used 13 vCPU-hours."]}}